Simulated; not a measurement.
{"formula": "Ba2Au2Sn3", "space_group": "Cmcm", "property": "Mössbauer parameters", "of": {"nucleus": "197Au"}, "method": {"name": "r²SCAN", "program": "dft", "known_error": "Those of linear gold(I) were 11 to 38% too small, and those of square-planar gold(III) up to 1.9 mm/s off, most of all where the measured one is near zero."}, "notes": ["Spin–orbit coupling is left out, which can move the gradients at and beside Au and Sn. In our tests it moved some heavy elements' by next to nothing, and Bi's in Bi₂Se₃ by over half.", "Where the asymmetry is near 1, the signs and Vzz's axis say little."], "values": {"sites": {"Au": {"isomer_shift_mm_per_s": null, "quadrupole_splitting_mm_per_s": -1.35, "Vzz_1e21_V_per_m2": -11.1, "asymmetry": 0.95, "Vzz_axis": "towards a neighbouring Au"}}}, "structure": {"cell": {"a": 5.074, "b": 21.45, "c": 7.63}, "sites": [["Ba", "4c", 0, 0.0611, 0.25], ["Ba", "4c", 0, 0.8359, 0.25], ["Au", "8f", 0, 0.3145, 0.5638], ["Sn", "4c", 0, 0.2285, 0.25], ["Sn", "8f", 0, 0.4383, 0.0674]], "relaxed_in": "r²SCAN", "starting_structure": "a calculated one from the Alexandria database"}, "ground_state": {"method": "r²SCAN", "program": "dft", "energy_above_hull_meV_per_atom": 101, "magnetic_order": "none"}, "notes_on_the_results": {"notes": ["The parameters are for atoms at rest. Velocities are for the γ ray of 77.3 keV. The splitting has the sign of eQVzz, for the ground level's tabulated quadrupole moment Q of +547 mb (Stone, IAEA, INDC(NDS)-0833, 2021).", "At Au the isomer shift comes out as +2.35 mm/s.", "By Löwdin's projections in the DFT code, Au's d orbitals hold 9.69 electrons, and dxy + dx²−y² − (dxz + dyz)/2 − dz² is +0.02, with z along the axis of Vzz. These counts move charge from anions to cations, so they compare only between sites with like neighbours, and to about 0.03 electron. A positive imbalance makes Vzz more positive, but uneven p orbitals, which aren't counted, often outweigh it.", "The isomer shift is against a source in Pt, from the density at the nucleus by a straight line that is fitted to the measured shifts of 12 sites. It misses those by nearly a fifth of their range, so the shift isn't given as a value."]}, "run_times": {"this_property": ["r²SCAN single point with electric field gradients (14 atoms, 450 k-points): 2.1 min on 4 vCPUs (Intel Xeon).", "r²SCAN single point with electric field gradients on a coarser k-mesh as a check (14 atoms, 240 k-points): 1.7 min on 4 vCPUs (Intel Xeon).", "r²SCAN single point (14 atoms, 240 k-points): 30 s on 16 vCPUs (Intel Xeon).", "Together these used 23 vCPU-minutes."]}}